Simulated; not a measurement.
{"property": "core-level binding energies and their shifts (XPS)", "surface": "bare Al(111)", "species": "What this step leaves on the surface.", "step": "Ligand's decomposition on a metal, on bare Al(111): first Me is adsorbed alone; and in this step it breaks at its C–H bond", "equation": "Me* → CH₂* + H*", "notation": "A star marks what is bound to the surface.", "molecules": ["CH₄, methane"], "structure_from": "r²SCAN+rVV10 in our DFT code relaxed it, after a search with a learned potential. In that functional the step's energy is +0.87 eV, where a negative one is downhill. That doesn't show that the step occurs, and the product may have lower forms.", "series": ["Core levels after a step on several surfaces: first Me is adsorbed alone; and in this step it breaks at its C–H bond, changing the surface", "Core levels after a step on bare Al(111): first L is adsorbed alone; and in this step it breaks at its C–H bond, changing the ligand L"], "slab": "The slab was cut from the bulk crystal, with 4 atomic layers. The lowest 2 are held at the bulk's places. Here its cell has 64 Al, C and 3 H in all, on 1.10 nm², which makes 0.91 of the added species per nm².", "definition": "A binding energy is the energy that takes one electron out of that atom's core shell, with the other electrons relaxed and the nuclei held, as in the main line of an X-ray photoelectron spectrum (XPS). It counts from the Fermi level. For a shift from a gas, the clean face's work function is added. A shift is this line less the other, so that a positive one is a higher binding energy. Its initial-state part is the change in the depth of the shell's Kohn–Sham level without a hole, and its final-state part is the rest, which is negative where the hole is better screened. Satellites, multiplets and vibrations are left out.", "method": "Plane-wave PAW DFT in VASP 6.6.1, in r²SCAN, RPBE and PBEsol, all on that one structure, with a cutoff of 450 eV, real-space projectors, Gaussian smearing of 0.15 eV, a Γ-centred 3×3 mesh, and the Coulomb kernel cut off across the vacuum. The PAW files are Al_GW, C and H. Each energy is the difference of two self-consistent total energies, with and without the hole (ΔSCF). The hole is spherical and has no spin, and the rest of the core is frozen. The runs have no spin. The electron goes to the Fermi level. Our own classical correction, for a charge and its mirror image with the calculated dipole, takes out the repulsion of the hole's periodic images. Charges are Bader's, from critic2, and count the hole's own. They're only a rough guide to a shift, since a hole makes its atom's basin swell, and the border between two atoms of one element moves easily. So a species' gain of Bader electrons overstates what the hole draws from the slab, most of all where its atom is bonded to the surface. A bond here is a distance within about 0.4 Å of the sum of two covalent radii.", "scale": "The calculation gives only differences, so each functional is made to match one measured line of each element, which no shift depends on: C 1s at 290.84 eV in CH4 gas (as given by Wang and Chong, 2025); Al 2p3/2 at 72.7 eV from the Fermi level in aluminium (as given by Preobrajenski et al., 2021).", "known_errors": "Our lab check was on faces of metals, clean and with atoms or small molecules. r²SCAN missed 19 measured shifts of the substrate's own top atoms by 0.07 eV on average, or 20% of their mean size (RPBE by 0.06 eV and PBEsol by 0.06 eV), and by 0.1 at most, and had the right sign in 15 of the 15 of 0.2 eV or more. It missed 34 binding energies by 0.20 eV on average, or 0.05% (RPBE by 0.26 eV and PBEsol by 0.27 eV), and by 0.7 at most. In a change of those from one species or surface to another it missed by 0.29 eV, or 23% of the changes' mean size. That met our own marks. It had no case like this one, with such a species on this sort of substrate, so these values' errors may be larger. On the molecules by which we chose the PAW files, r²SCAN's shifts differed on average from those of all-electron PySCF, whose whole core relaxes, by 0.05 eV for C (1%; 10 molecules; 0.03 eV in the final-state part alone) and 0.15 eV for Al (6%; 6 molecules; 0.09 eV in the final-state part alone). In tests on Al, Cu or Ru, a line moved by 0.02 eV on average and 0.07 at most with the holes twice as far apart, at the same coverage (6 holes, in PBEsol); by 0.01 eV on average and 0.02 at most with a finer k-mesh (6 holes, in PBEsol); by 0.04 eV on average and 0.14 at most with a cutoff of 600 eV and exact projectors (6 holes, in r²SCAN). At the top of a tall species the holes' distance moved one by 0.11 eV. No thicker slab of a metal was tested. No shift of a surface species from a free molecule was checked against measurements, and such a one also has the error of the face's vacuum level. The lines are for this coverage, and include the field of the species in the other cells. In three PBEsol tests outside metals, a quarter of the coverage moved a line by 0.14 to 0.37 eV, or 14 to 27% of the species' change to the vacuum level. A line also depends on its structure: bonds 0.02 Å shorter moved one molecule's Hf 4f by 0.22 eV.", "substrate": {"about": "Its own lines are of a hole in a supercell of 64 atoms of the bulk crystal, at the slab's calculated lattice. The scales' crystals have lattices of their own, so even a pure metal's line can differ a little from the one that sets its scale.", "binding_energy_eV": {"Al 2p3/2": {"r²SCAN": 72.65, "RPBE": 72.64, "PBEsol": 72.64}}, "clean_face's_work_function_eV": {"r²SCAN": 4.07, "RPBE": 3.97, "PBEsol": 4.1}, "work_function_with_the_species_in_r²SCAN_eV": 4.02}, "lines": [{"line": "C 1s", "atom": "C1", "which_is": "C in CH2, bonded to 2 H, and to 2 Al of the surface", "atoms_like_it_with_itself": 1, "bond_lengths_ang": {"H": [1.1, 1.1], "surface Al": [1.99, 2.0]}, "height_over_the_clean_face's_outermost_heavy_atom_ang": 1.5, "binding_energy_eV": {"r²SCAN": 282.46, "RPBE": 282.57, "PBEsol": 282.73}, "shifts": [{"from": "free CH4's C bonded to 4 H", "eV": {"r²SCAN": -4.31, "RPBE": -4.31, "PBEsol": -4.01}, "initial-state_part_in_r²SCAN_eV": 0.16, "final-state_part_in_r²SCAN_eV": -4.47}], "in_r²SCAN": {"bader_charge_without_and_with_the_hole_e": [-1.45, -1.7], "species'_gain_of_bader_electrons_with_the_hole": 0.49, "correction_for_the_hole's_images_already_included_eV": -0.01}}, {"line": "Al 2p3/2", "atom": "Al2", "which_is": "surface Al bonded to 8 Al, and to C of the species", "atoms_like_it_with_itself": 2, "bond_lengths_ang": {"Al": "2.74 to 2.97", "species C": [2.0]}, "height_over_the_clean_face's_outermost_heavy_atom_ang": 0.2, "binding_energy_eV": {"r²SCAN": 72.66, "RPBE": 72.68, "PBEsol": 72.7}, "shifts": [{"from": "the substrate's own line", "eV": {"r²SCAN": 0.01, "RPBE": 0.04, "PBEsol": 0.05}, "initial-state_part_in_r²SCAN_eV": -0.11, "final-state_part_in_r²SCAN_eV": 0.12}], "in_r²SCAN": {"bader_charge_without_and_with_the_hole_e": [0.87, -0.48], "range_of_the_like_atoms'_initial-state_shifts_from_this_one_eV": [0.0, 0.17], "correction_for_the_hole's_images_already_included_eV": 0.0}}], "agreement_of_the_functionals": {"shifts_whose_sign_they_agree_on": 1, "shifts_whose_sign_they_disagree_on": 0, "other_shifts_within_0.1_eV_of_zero_in_one_or_more": 1, "their_mean_span": "0.17 eV, or 8% of the shifts' mean size"}, "clean_face's_top_atoms'_binding_energies_in_r²SCAN_eV": ["Al bonded to 9 Al, 0.0 Å deep: 72.58", "Al bonded to 12 Al, 2.3 Å deep: 72.63"], "structure": {"about": "In Å, with z along the outward normal. The atoms with lines are numbered, and the rest of the species and the slab's nearest atoms follow.", "cell_ang": [[11.281, 0.0, 0.0], [-5.641, 9.77, 0.0], [0.0, 0.0, 20.0]], "atoms": ["C1 0.00 0.00 0.00", "Al2 -0.51 -1.39 -1.35", "H 0.72 -0.42 0.71", "H -0.80 0.47 0.59", "Al 0.98 1.09 -1.35", "Al -2.03 1.20 -1.62", "Al -1.88 -3.76 -1.49", "Al 0.94 -3.76 -1.53", "Al -3.31 -1.33 -1.53", "Al -0.47 -2.94 -3.82", "Al -1.86 -0.52 -3.78", "Al 0.94 -0.52 -3.77", "Al 2.44 -1.39 -1.62", "H 0.92 2.85 -0.60"]}, "run_times": ["the ground state of a slab in VASP, in PBEsol and then RPBE and then r²SCAN (68 atoms): 348 s on 16 vCPUs (Intel Xeon).", "a core hole of a slab in VASP, in PBEsol and then RPBE and then r²SCAN, 2 runs (68 atoms): 342 to 362 s each on 16 vCPUs (AMD EPYC, Intel Xeon)."]}